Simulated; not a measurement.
{"formula": "K2PmSmTe4", "space_group": "P2/m", "property": "relaxed structure and formation energy", "method": {"name": "r²SCAN+rVV10", "program": "our DFT code"}, "notes": ["A learned potential took the relaxation's first steps, and DFT finished it. No distortion of lower symmetry was looked for, except any that an order of spins or orbitals brings, so the crystal may be unstable against one.", "The values with spin–orbit coupling rest on a further run, with no atom moved. All the others leave it out. In our tests on six compounds, our DFT code and VASP differed by 0.01 eV per atom on average in the coupling's effect on the formation energy.", "The hull is built from a list of measured and predicted phases of these elements, in the same method. Most of those were relaxed by a learned potential and then loosely by DFT, which in a few left the potential's cell as it was.", "The density takes Pm's mass number as 145.", "A label such as K1 counts that element's sites, in the structure's order.", "The formation energy is relative to bcc K, double hcp Pm, rhombohedral Sm and trigonal Te.", "Our list of phases has no other structure of this formula, so none was compared.", "Pm and Sm are calculated as trivalent, with their 4f electrons held in the core, so those moments and levels are left out. Their PAW files are pslibrary's, regenerated with an added f projector that was set by agreement with VASP.", "Holding 4f in the core leaves false steps in formation energy from one lanthanide to the next. The energy above the hull mostly cancels these steps. A frozen 4f shell overstates the lanthanides' contraction. In our r²SCAN tests against measured cells, insulators' volumes were typically 2% too large with Pr or Nd and 1 to 2% too small with Dy to Tm, against 0.5% too large with Y, La or Lu. Sm's empty 4f level may really lie below the conduction band, and narrow the gap.", "Promethium has no stable isotope, so this crystal is radioactive.", "The gap in r²SCAN+rVV10 is typically 20 to 30% too narrow, by our tests.", "With spin–orbit coupling a gap in r²SCAN+rVV10 is usually too narrow, so it needn't be nearer the real one than the gap without.", "Its values with spin–orbit coupling are our DFT code's without it, plus the changes that VASP finds in r²SCAN, since our DFT code can't add it with our PAW files that hold 4f electrons in the core."], "structure": {"cell": {"a": 7.868, "b": 4.542, "c": 8.523, "beta": 107.92}, "sites": [["K", "1a", 0, 0, 0], ["K", "1e", 0.5, 0.5, 0], ["Pm", "1f", 0, 0.5, 0.5], ["Sm", "1g", 0.5, 0, 0.5], ["Te", "2m", 0.2402, 0, 0.7167], ["Te", "2n", 0.2626, 0.5, 0.2839]], "relaxed_in": "r²SCAN+rVV10", "before_relaxation": {"source": "a calculated one from the Alexandria database", "space_group": "P2/m", "cell": {"a": 7.934, "b": 4.582, "c": 8.667, "beta": 107.76}, "sites": [["K", "1a", 0, 0, 0], ["K", "1e", 0.5, 0.5, 0], ["Pm", "1f", 0, 0.5, 0.5], ["Sm", "1g", 0.5, 0, 0.5], ["Te", "2m", 0.2386, 0, 0.7131], ["Te", "2n", 0.2634, 0.5, 0.2872]]}}, "values": {"formation_energy_eV_per_atom": -1.673, "energy_above_hull_meV_per_atom": 0, "band_gap_eV": 1.49, "gap_is_direct": true, "least_direct_gap_eV": 1.49, "density_g_per_cm3": 5.06, "volume_Å3_per_atom": 36.23, "magnetic_order_without_4f_moments": "none", "formation_energy_with_spin_orbit_eV_per_atom": -1.66, "band_gap_with_spin_orbit_eV": 1.2, "least_direct_gap_with_spin_orbit_eV": 1.2, "dimensions_of_bonding": 3, "is_polar": false, "nearest_neighbours_Å": {"Sm–Te": 3.15, "Pm–Te": 3.16, "K–Te": 3.48}, "neighbours": {"K1": "6 Te at 3.49 Å [KTe₆ octahedron, angles 81 to 99°]", "K2": "6 Te at 3.48 Å [KTe₆ octahedron, angles 81 to 99°]", "Pm": "6 Te at 3.16 Å [PmTe₆ octahedron]", "Sm": "6 Te at 3.15 Å [SmTe₆ octahedron]", "Te1": "1 Sm at 3.15 Å, 2 Pm at 3.16 Å and 3 K (2 at 3.48 and 1 at 3.49 Å)", "Te2": "2 Sm at 3.15 Å, 1 Pm at 3.16 Å and 3 K (1 at 3.48 and 2 at 3.49 Å)"}, "lowest_mixture_of_other_formulas": [{"formula": "KPmTe2", "space_group": "R-3m", "share_of_atoms": 0.5, "formation_energy_eV_per_atom": -1.674, "structure_is_by_analogy": true}, {"formula": "KSmTe2", "space_group": "R-3m", "share_of_atoms": 0.5, "formation_energy_eV_per_atom": -1.673, "structure_is_from": "the Materials Project"}], "energy_above_that_mixture_meV_per_atom": 0}, "notes_on_the_results": {"notes": ["Through its 6 Te, Pm shares edges with 2 Pm and 4 Sm. Through its 6 Te, Sm shares edges with 4 Pm and 2 Sm. That count leaves out K.", "No moments survive from a start with parallel spins.", "The band gap is direct, at Γ. The conduction bands are as low at the zone-boundary point k = (0.5, 0.5, −0.5), to within 0.01 eV. Here k is in the reciprocal axes of the conventional cell.", "In VASP's r²SCAN, the gap with spin–orbit coupling is 1.24 eV, against 1.53 eV without it. Its band edges weren't searched for again with spin–orbit coupling, so its gap with that may be too wide."], "on_the_method": {"known_error": "On compounds with a large volume per atom in our tests, it missed measured formation enthalpies by 0.06 eV per atom and volumes by 1.7% on average. Its competing phases and elements may have used any of our builds. Put on one zero, their energies agreed within 0.13 meV per atom in nine of ten, but about one magnetic run in fifty ended in another state."}}, "run_times": {"relaxation_and_ground_state": ["The learned potential PET-OMat, first guess at the structure, which DFT may not use (8 atoms): 11 s on 4 vCPUs (AMD EPYC).", "Our DFT code, r²SCAN+rVV10 single point (8 atoms, 32 k-points, spin-polarised): 26 s on 4 vCPUs (Intel Xeon).", "Our DFT code, r²SCAN+rVV10 relaxation (8 atoms, 32 k-points, 6 steps): 46 s on 4 vCPUs (Intel Xeon).", "Our DFT code, r²SCAN+rVV10 relaxation (8 atoms, 140 k-points, 3 steps): 13 s on 16 vCPUs (Intel Xeon).", "Our DFT code, r²SCAN+rVV10 single point with band energies (8 atoms, 32 k-points, bands at 96 k-points): 13 s on 16 vCPUs (Intel Xeon).", "Our DFT code, r²SCAN+rVV10 single point with band energies (8 atoms, 32 k-points, bands at 21 k-points): 29 s on 4 vCPUs (Intel Xeon)."]}}